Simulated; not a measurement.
{"formula": "C13H11N3O5", "space_group": "P2_1", "property": "band gap", "method": {"name": "HSE06, without phonons or spin–orbit coupling, but for the values that name the coupling", "program": "dft", "known_error": ""}, "notes": ["HSE06's band edges were sought on its k-mesh, at points where the ground state's bands lie at or near their edges, and where its own levels pointed to a narrower gap. So a place that symmetry doesn't fix is usually taken from those bands, and is only rough.", "Coordinates of k are in the reciprocal axes of the conventional cell."], "caution": "The crystal's structure or ground state is in some doubt; see the notes after the results.", "structure": {"cell": {"a": 8.434, "b": 7.127, "c": 10.434, "beta": 106.79}, "sites": [["C", "2a", 0.0397, 0, 0.3634], ["C", "2a", 0.0898, 0.4356, 0.757], ["C", "2a", 0.1543, 0.9196, 0.0536], ["C", "2a", 0.1502, 0.2507, 0.7938], ["C", "2a", 0.2706, 0.2666, 0.9136], ["C", "2a", 0.2895, 0.0671, 0.1175], ["C", "2a", 0.3497, 0.7679, 0.2171], ["C", "2a", 0.3691, 0.3667, 0.5851], ["C", "2a", 0.3744, 0.1349, 0.0113], ["C", "2a", 0.4079, 0.9522, 0.2246], ["C", "2a", 0.4281, 0.1833, 0.5953], ["C", "2a", 0.4296, 0.6295, 0.3048], ["C", "2a", 0.451, 0.5037, 0.6765], ["H", "2a", -0.0166, 0.4446, 0.5461], ["H", "2a", 0.0416, 0.1528, 0.366], ["H", "2a", 0.1603, 0.9477, 0.3607], ["H", "2a", 0.1292, 0.6366, 0.0884], ["H", "2a", 0.1284, 0.2727, 0.1128], ["H", "2a", 0.2599, 0.4044, 0.5051], ["H", "2a", 0.3636, 0.0793, 0.5235], ["H", "2a", 0.382, 0.4874, 0.2975], ["H", "2a", 0.4052, 0.6468, 0.6686], ["H", "2a", 0.4058, 0.015, -0.0414], ["H", "2a", 0.489, 0.2058, 0.0658], ["O", "2a", -0.0473, 0.0836, 0.6451], ["O", "2a", 0.0254, 0.9494, 0.9634], ["O", "2a", 0.2265, 0.2162, 0.1758], ["O", "2a", 0.19, 0.9493, 0.7367], ["O", "2a", 0.2824, 0.4471, 0.9477], ["N", "2a", 0.095, 0.0831, 0.7211], ["N", "2a", 0.1703, 0.5551, 0.8475], ["N", "2a", 0.2004, 0.7543, 0.1143]], "relaxed_in": "r²SCAN+rVV10", "starting_structure": "a measured one from the Crystallography Open Database"}, "values": {"band_gap_eV": 3.27, "gap_type": "direct", "valence_top_at": "near k = (0, 0.25, 0.5)", "conduction_bottom_at": "near k = (0, 0.25, 0.5)", "least_direct_gap_eV": 3.27, "band_gap_with_spin_orbit_eV": 3.27}, "ground_state": {"method": "r²SCAN+rVV10", "program": "dft", "energy_above_hull_meV_per_atom": 370, "band_gap_eV": 2.41, "magnetic_order": "none"}, "notes_on_the_results": {"notes": ["The valence bands are as high at the zone-boundary point k = (0, 0.5, 0.5), to within 0.01 eV.", "The conduction bands are as low at the zone-boundary point k = (0.5, 0, 0), to within 0.01 eV.", "Spin–orbit coupling doesn't change the gap in r²SCAN on this structure, and so is taken not to change HSE06's.", "The remaining notes are on the crystal's structure and ground state.", "The crystal's relaxation moved far from the starting structure.", "Its volume ends 7% smaller and its cell's c ends 7% shorter than in the measured structure from which it began. The calculation leaves out thermal and zero-point expansion."]}, "run_times": {"this_property": ["HSE06 single point with band energies (64 atoms, 18 k-points, bands at 7 k-points): 78 s on 32 vCPUs (Intel Xeon).", "r²SCAN single point, 2 runs (64 atoms): 18 s (18 k-points) and 51 s (72 k-points) on 16 vCPUs (Intel Xeon).", "r²SCAN single point with band energies, 2 runs (64 atoms, 18 k-points): 41 s (bands at 36 k-points) and 79 s (bands at 69 k-points) on 16 vCPUs (Intel Xeon).", "r²SCAN+SOC single point with band energies (64 atoms, 18 k-points, with a search for the band edges over many further k-points): 5.2 min on 16 vCPUs (Intel Xeon).", "Together these used 2.9 vCPU-hours.", "Of these, the runs added for a study of the band edges with spin–orbit coupling (methods run: r²SCAN, r²SCAN+SOC) used 2.2 vCPU-hours.", "A calculation may also rest on runs that weren't added for it."]}}